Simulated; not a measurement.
{"formula": "Na2Pb2MgO6", "space_group": "C2/m", "property": "refractive index and optical absorption", "method": {"name": "r²SCAN by independent particles, moved to HSE06's gap, without excitons, local fields, phonons or spin–orbit coupling", "program": "dft", "known_error": "In our tests on 54 crystals with direct gaps over 1.2 eV, it missed the refractive index measured below the gap by 3% on average, while Abbe numbers were about a quarter too high, and absorption near the edge was often only half the measured."}, "notes": ["If p, d or f levels of Pb form a band edge, spin–orbit coupling mixes them, which can brighten a weak or forbidden transition, though not one that parity forbids, and can shrink the spread between polarisations.", "The onsets share the error of HSE06's gap. In our tests on 150 semiconductors to which it gave 1 to 4 eV, HSE06 missed the measured gap by 0.3 eV on average, and was up to about 1 eV too narrow in ionic ones.", "The remaining notes are on the crystal's structure and ground state.", "The gap in r²SCAN is typically 20 to 30% too narrow, by our tests."], "values": {"refractive_index_at_long_wavelengths": 1.96, "electronic_permittivity": 3.86, "refractive_index_at_589_nm": 2.05, "refractive_index_at_589_nm_by_polarisation": {"nearly perpendicular to the ab plane": 1.93, "along b": 2.1, "at 4° from a": 2.1}, "birefringence_at_long_wavelengths": 0.149, "birefringence_at_589_nm": 0.165, "abbe_number": 14, "onset_of_direct_absorption_at_1_per_μm_eV": 3.1, "onset_above_band_gap_eV": 0.39, "onset_of_direct_absorption_at_10_per_μm_eV": 3.6, "direct_absorption_at_589_nm_per_μm": 0, "efficiency_of_an_ideal_solar_cell_0.5_μm_thick_by_direct_absorption_percent": 3.8}, "structure": {"cell": {"a": 5.586, "b": 9.742, "c": 5.806, "beta": 107.53}, "sites": [["Na", "4g", 0, 0.162, 0], ["Pb", "4h", 0, 0.3354, 0.5], ["Mg", "2c", 0, 0, 0.5], ["O", "4i", 0.2537, 0, 0.3045], ["O", "8j", 0.2257, 0.1697, 0.7074]], "relaxed_in": "r²SCAN", "starting_structure": "a calculated one from the Alexandria database"}, "ground_state": {"method": "r²SCAN", "program": "dft", "energy_above_hull_meV_per_atom": 41, "magnetic_order": "none"}, "notes_on_the_results": {"notes": ["Every transition is moved up by 0.83 eV, which makes the least direct gap 2.86 eV, as in HSE06. The band gap in HSE06 is 2.70 eV, and without phonons nothing is absorbed between the two.", "The transition across r²SCAN's least direct gap, at Γ, is weak: its Kane energy 2|p|²/m is 0.35 eV, as a mean over polarisations. That is summed over the 2 transitions within about 0.03 eV of the lowest. The first transition at that point whose mean Kane energy is 1 eV or more lies 0.49 eV higher.", "Some polarisation reaches 1 per μm at 2.93 eV, and at 3.24 eV all of them do, a spread of 0.31 eV. The first polarisation lies nearly perpendicular to the ab plane and the last at 22° from a, 75° apart.", "Up to 10 eV, the mean ε₂, smoothed by 0.1 eV, has peaks of 2.5 at 4.5 eV, 2.9 at 6.8 eV and 5.6 at 8.4 eV.", "Sunlight (AM1.5G) offers 4.0 mA/cm² above the band gap of 2.70 eV, of which a film 500 nm thick on a mirror, with no reflection at its front, absorbs 1.7 by direct transitions. With only the radiative loss of a perfect absorber with that gap, a film's efficiency would be 3.8%."]}, "run_times": {"this_property": ["HSE06 single point with band energies (11 atoms, 4×4×4 k-mesh, bands at 2 k-points): 29 s on 16 vCPUs (Intel Xeon).", "r²SCAN single point with independent-particle optics (11 atoms, 5×5×5 k-mesh, 80 bands, k·p interpolation between the k-points): 65 s on 4 vCPUs (Intel Xeon).", "r²SCAN single point with independent-particle optics (11 atoms, 5×5×5 k-mesh, 1 k-point for the optics, 17 empty bands): 18 s on 4 vCPUs (Intel Xeon).", "Together these used 13 vCPU-minutes."]}}